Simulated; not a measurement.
{"formula": "ZnSn2O5", "space_group": "Cmcm", "property": "point defect", "of": {"defect": "interstitial Zn"}, "method": {"name": "HSE06 supercell at one k-point, with the atoms held where r²SCAN left them after a search in PBEsol, and corrected for its size", "program": "VASP 6.6.1, with our DFT code for the band gap and the permittivities, and pydefect 0.10.1 for the correction", "known_error": "This sort of defect wasn't checked systematically, but donors' levels deeper than 0.1 eV were 0.3 eV from measured ones on average, and anion vacancies' 0.5 eV."}, "notes": ["Charges from +2 to 0 were calculated, in a supercell of 80 atoms whose images lie 10.3 Å apart. There, at one mean-value k-point, away from Γ, VASP relaxed six defect structures with PBEsol, and then, with r²SCAN, the best at each charge that the defect held. A relaxation stops, often at its first step in the second functional, once it is predicted to gain under 4 meV more in the first or 8 meV in the second, and that gain is counted. One that runs out of steps may have up to 50 meV left. The size correction (after Kumagai and Oba) uses a static permittivity of 9.2 to 15.7 by axis.", "Only its likeliest places were calculated, so a lower one may have been missed. Only the nearest neighbours are listed, so longer bonds may be left out.", "The remaining notes are on the crystal's structure and ground state.", "The gap of an oxide of Zn, Cd, In or tetravalent Sn in r²SCAN is often half the real one."], "caution": "Some of these results are doubtful; see the notes after them.", "structure": {"cell": {"a": 3.937, "b": 10.326, "c": 10.28}, "sites": [["Zn", "4c", 0, 0.1823, 0.25], ["Sn", "8f", 0, 0.1368, 0.567], ["O", "4c", 0, 0.7752, 0.25], ["O", "8f", 0, 0.0513, 0.1135], ["O", "8f", 0, 0.3076, 0.06]], "relaxed_in": "r²SCAN", "starting_structure": "a calculated one from the Alexandria database"}, "values": {"host_band_gap_eV": 2.74, "stable_charges": [2, 1, 0], "further_charges_may_be_stable": true, "transition_levels": [{"charges": "+2/+1", "above_valence_band_eV": 2.65, "below_conduction_band_eV": 0.09, "kind": "shallow donor"}, {"charges": "+1/0", "above_valence_band_eV": 2.72, "below_conduction_band_eV": 0.02, "kind": "shallow donor"}]}, "ground_state": {"method": "r²SCAN", "program": "our DFT code", "energy_above_hull_meV_per_atom": 85, "magnetic_order": "none"}, "notes_on_the_results": {"notes": ["VASP then ran HSE06 on two of the defect's structures and on the perfect cell, with the atoms held. Those are the states that were stable in r²SCAN or might become so, and the hybrid hasn't tested any other charge. The valence-band top is the perfect cell's highest level, moved by r²SCAN's step from its k-point to the true top, and the gap of 2.7 eV is HSE06's by our DFT code. These values leave out spin–orbit coupling, which hardly changes the ground state's gap.", "As the Fermi level rises through the gap, the defect's charge goes from +2 to +1, then 0. (+2/+1) is shallow: no deeper state of its electron was found, and a hydrogen-like model with a calculated band mass of 0.25 free-electron masses binds it by roughly 0.087 eV. (+1/0) is shallow: no deeper state of its electron was found, and a hydrogen-like model with a calculated band mass of 0.25 free-electron masses binds it by roughly 0.022 eV. No negative state was found to be stable in the gap.", "Counting from the valence-band top, the study from r²SCAN's energies, in the same gap, has (+2/+1) shallow, about 0.087 eV from the conduction-band bottom by a hydrogen-like model; (+1/0) shallow, about 0.022 eV from the conduction-band bottom by a hydrogen-like model.", "At a charge of +2, it has 5 O at 2.09 to 2.14 Å.", "In HSE06 some of the charge is in a band at a charge of +1, so that state is left out.", "No run was made at a negative charge, since the search stops where PBEsol shows no level of the defect's own for more electrons, so such a state isn't ruled out.", "These further numbers aren't settled. A state at a charge of +1 isn't counted, since some of the charge is in a band. If it is counted, then by HSE06's own states, at +2 and +1, (+2/+1) lies 0.18 eV inside the conduction band. The energy of so spread an electron depends on the cell. At its one k-point, the perfect crystal's lowest empty level lies 0.79 eV above the conduction-band bottom, and the electron gains up to 0.13 eV by exchange with itself.", "A shallow level's depth isn't the hybrid's own, since the model takes its mass and permittivity from the study in r²SCAN. HSE06 often makes so wide a gap too narrow, by a few tenths of an eV or, in the widest, by over 2 eV, so levels may lie further from one edge or both than is given, and one just inside the true gap may be missed."]}, "run_times": {"this_property": ["Our DFT code, r²SCAN single point (16 atoms, 48 k-points): 11 s on 4 vCPUs (Intel Xeon Platinum 8259CL).", "Our DFT code, HSE06 single point with band energies (16 atoms, 81 k-points, bands at 3 k-points): 83 s on 16 vCPUs (Intel Xeon).", "Our DFT code, r²SCAN single point with band energies (16 atoms, 96 k-points, bands at 4 k-points): 12 s on 4 vCPUs (Intel Xeon 6975P-C).", "Our DFT code, r²SCAN DFPT Γ-point phonons, permittivity and Born charges with their ground state (16 atoms, 80 k-points, further k-points of its own for the field's response): 6.0 min on 4 vCPUs (Intel Xeon Platinum 8488C).", "pydefect, finite-size charge corrections, 7 runs: 2 to 4 s each on 4 vCPUs (AMD EPYC), summing to 19 s.", "Its runs, timed or not, include those on the perfect crystal, and the semilocal search for the defect's structures."]}}